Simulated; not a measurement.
{"subject": "Diffusion of one W adatom on Ta(110)", "series": ["Adatoms on Ta(110), in which the adatom changes", "W adatoms on metals' bcc (110) faces, in which the substrate's metal changes"], "substrate": "The cell has Ta₆₄ and one adatom, in 11.41 × 11.41 Å at 109°, and is 22.5 Å high. It was cut from the bcc crystal (a = 3.294 Å in r²SCAN+rVV10), with close-packed rows along x, and its lowest 32 atoms are held. The clean slab was relaxed in each semilocal method, also from one random shake, which found nothing lower by over 0.02 eV. No other reconstruction was tried, whatever the real face does.", "method": {"r²SCAN+rVV10": "Plane-wave PAW in the DFT code, with a cutoff of 450 eV (the middle of a smooth one), 3 × 3 k-points centred on Γ, Gaussian smearing of 0.15 eV extrapolated to zero, and a dipole correction. Spin is collinear, with a free moment. Each site and saddle is converged to 0.03 eV/Å on DFT's own forces, and each saddle's DFT curvature along its path is negative or nearly zero, unless a doubt says otherwise. Forces had an SCF tolerance of 1e-6 eV an atom, which is looser than the default. Each energy had the default, and the program's search for lower electronic states.", "PBEsol": "Converged in the same way at its own lattice constant (-0.4%), with a cutoff of 420 eV. Its points began at r²SCAN+rVV10's, and it had no search of its own for other sites or paths.", "RPBE": "Converged in the same way at its own lattice constant (+1.4%), with a cutoff of 420 eV. Its points began at r²SCAN+rVV10's, and it had no search of its own for other sites or paths.", "search": "The learned potential PET-MAD-S v1.6.0 and then PET-OMAD-S v1.0.0, corrected to this case's 14 r²SCAN+rVV10 points, proposed the structures. From 6 unlike places it found 1 site and traced 2 paths between sites, and 1 exchange with one surface atom, of which DFT followed the lowest if it came within about 0.6 eV of the hops. Every energy here is DFT's, but which sites a saddle joins, and the stability of each point in other directions, rest on that corrected potential. An exchange that DFT didn't follow can still end far below the adatom's lowest site.", "left_out": "The energies have no zero-point or thermal part, and no spin–orbit coupling. The cell is neutral, and the surface has no defects but those named."}, "known_errors": ["Against 87 measured barriers on flat faces, mostly of metals, r²SCAN+rVV10's median error is 26% (0.08 eV), more often too high than too low, which misses our mark of 20%. Between cases that share an adatom or a substrate and differ by over 0.1 eV, it has the right order in 169 of 186 pairs, with a mean error of 47% of the mean difference. The measurements have errors too, and those of different laboratories sometimes differ severalfold. On the 67 that all three have, the median errors are 25% in r²SCAN+rVV10, 26% in PBEsol and 19% in RPBE.", "Against 26 measured adsorption energies of metal atoms, nearly all on metals, r²SCAN+rVV10's median error is 26% (0.53 eV; always guessing the measured median gives 15%), and it binds too strongly in 21. That misses our mark of 10%.", "A harder search from other starts, begun on another potential, was made for 24 random cases of this sort. It changed none of 31 barriers by over 0.03 eV, and 2 more had a value in only one of the searches. Rearranged structures are only met by chance, and it met one over 0.1 eV below the usual search's lowest in 1 of those cases. In one its lowest site was 1.6 eV (20%) higher.", "In 15 random cases on flat metals, two more layers with a finer k-mesh and more vacuum changed barriers by a mean of 0.01 eV (2% of their mean size) and at most 0.03 eV, and adsorption energies by a mean of 0.04 eV (1% or less of their mean size) and at most 0.14 eV. In 1 case the larger cell gave no barrier. In one more the two cells' lowest sites were unlike structures, 2.8 eV apart.", "In 11 random cases on flat metals, a wider cell changed barriers by a mean of 0.01 eV (3% of their mean size) and at most 0.07 eV, and adsorption energies by a mean of 0.04 eV (1% of their mean size) and at most 0.11 eV. In one more the two cells' lowest sites were unlike structures, 1.1 eV apart."], "meanings": "An adsorption energy is from the clean slab and the free atom, and is negative where the atom binds. A barrier for hopping is the highest saddle on the lowest route that was found from the adatom's lowest site to a copy of it, less that site's energy. A structure counts as rearranged, and not as a site, if an atom of the slab has left its place, or if the adatom lies over 2 Å below where it would touch the slab from above (by covalent radii).", "energies_eV": {"barrier for hopping, in the easiest direction": {"r²SCAN+rVV10": 0.787, "PBEsol": 0.786, "RPBE": 0.766}, "adsorption energy": {"r²SCAN+rVV10": -6.522, "PBEsol": -7.301, "RPBE": -6.113}}, "agreement_between_methods": ["The barrier for hopping spans 0.021 eV among these 3 methods, or 3% of their mean size.", "The adsorption energy spans 1.188 eV among these 3 methods, or 18% of their mean size.", "They agree on the sign of each energy that more than one of them gives."], "rates_per_second": {"about": "At 25, 100, 250 and 400 °C, for crossing one copy of that saddle from the site that its barrier counts from, by transition-state theory with no tunnelling or recrossing. Every method takes r²SCAN+rVV10's prefactors, which treat the adatom alone, on a held slab, as a quantum harmonic oscillator. The prefactors haven't been checked against measurements, and an error of 0.1 eV in a barrier changes a rate 49-fold at 25 °C and 5.6-fold at 400 °C.", "hopping, in the easiest direction": {"prefactor": "2.2e12, 2.2e12, 2.2e12, 2.2e12 (from vibrations of 2.1, 3.2 and 5.0 THz at the site, and 3.1 and 4.8 THz across the saddle)", "r²SCAN+rVV10": "1.1e-1, 5.2e1, 5.8e4, 2.8e6", "PBEsol": "1.2e-1, 5.4e1, 6.0e4, 2.9e6", "RPBE": "2.5e-1, 1.0e2, 9.3e4, 4.1e6", "fastest_over_slowest": "2.3, 1.9, 1.6, 1.4"}}, "routes_in_r²SCAN+rVV10": {"barrier for hopping, in the easiest direction": "Routes of this height span the whole plane. On the corrected potential one of them has 1 move, of 2.9 Å, and advances by (2.9, 0.0) Å."}, "sites_and_saddles_in_r²SCAN+rVV10": {"lowest site": {"place": "a long bridge (the lattice's own site)", "nearest_neighbours_A": "2 Ta at 2.48, 2 Ta at 2.77", "height_over_the_clean_slab's_outermost_atom_A": 1.67, "most_displaced_atom_of_the_slab": "Ta, by 0.14 Å", "adatom's_Bader_charge_e": -0.68, "adatom's_Hirshfeld_moment_muB": 0.0, "change_in_the_work_function_eV": -0.35, "atoms_around_the_adatom_A": "W 0.00 0.00 0.00; Ta -1.02 -1.44 -1.75; Ta 1.02 1.44 -1.75; Ta -1.87 1.33 -1.54; Ta 1.88 -1.33 -1.54; Ta 0.00 0.00 -3.98"}, "saddle of the hop": {"energy_over_the_lowest_site_eV": 0.787, "place": "a short bridge", "nearest_neighbours_A": "2 Ta at 2.43", "height_over_the_clean_slab's_outermost_atom_A": 1.81, "most_displaced_atom_of_the_slab": "Ta, by 0.21 Å", "adatom's_Bader_charge_e": -0.57, "adatom's_Hirshfeld_moment_muB": 0.43, "cell's_moment_muB": 0.35, "change_in_the_work_function_eV": -0.37, "adatom's_rough_share_of_the_motion_along_the_path": 0.91, "atoms_around_the_adatom_A": "W 0.00 0.00 0.00; Ta -0.52 1.45 -1.88; Ta 0.52 -1.45 -1.88; Ta -2.26 -1.23 -1.68; Ta 2.26 1.23 -1.68; Ta -3.40 1.37 -1.78; Ta 3.40 -1.38 -1.78"}}, "clean_surface": {"work_function_eV": {"r²SCAN+rVV10": 4.99, "PBEsol": 4.88, "RPBE": 4.65}, "top_layer's_d_band_centre_from_the_Fermi_level_eV": {"r²SCAN+rVV10": {"Ta": 1.23}}}, "free_atom": {"moment_muB": {"r²SCAN+rVV10": 6.0, "PBEsol": 6.0, "RPBE": 6.0}, "note": "Each is that method's lowest state, while the real atom has 4 unpaired electrons (by ASE's table)."}, "run_times": ["r²SCAN+rVV10 relaxation of a bulk metal in the DFT code (1 atoms): 12 s on 8 vCPUs (AMD EPYC).", "r²SCAN+rVV10 relaxation of a clean slab (64 atoms): 846 s on 16 vCPUs (AMD EPYC).", "search for sites and paths on the learned potential PET-MAD-S v1.6.0 (65 atoms): 150 s on 8 vCPUs (AMD EPYC).", "r²SCAN+rVV10 single points that steer the search in the DFT code, 2 runs (65 atoms): 482 to 682 s each on 16 vCPUs (AMD EPYC).", "search for sites and paths on the learned potential PET-OMAD-S v1.0.0, corrected to the DFT points so far, 3 runs (65 atoms): 54 to 152 s each on 8 vCPUs (AMD EPYC).", "r²SCAN+rVV10 points that settle a minimum, and its search for lower states, in the DFT code (65 atoms): 1,800 s on 16 vCPUs (AMD EPYC).", "r²SCAN+rVV10 points that settle a saddle, and its search for lower states, in the DFT code (65 atoms): 1,633 s on 16 vCPUs (AMD EPYC).", "r²SCAN+rVV10 single point of a clean slab, with the search for lower states, in the DFT code (64 atoms): 767 s on 16 vCPUs (AMD EPYC).", "r²SCAN+rVV10 states of a free atom in the DFT code (1 atoms): 31 s on 8 vCPUs (AMD EPYC).", "r²SCAN+rVV10 single points for the adatom's vibrations in the DFT code, 2 runs (65 atoms): 335 to 1,383 s each on 16 vCPUs (AMD EPYC).", "PBEsol relaxation of a bulk metal in the DFT code (1 atoms): 8 s on 8 vCPUs (AMD EPYC).", "PBEsol relaxation of a clean slab, 2 runs (64 atoms): 30 to 420 s each on 16 vCPUs (AMD EPYC).", "PBEsol single point of a clean slab, with the search for lower states, in the DFT code (64 atoms): 391 s on 16 vCPUs (AMD EPYC).", "PBEsol states of a free atom in the DFT code (1 atoms): 13 s on 8 vCPUs (AMD EPYC).", "PBEsol points that settle a minimum, and its search for lower states, in the DFT code (65 atoms): 471 s on 16 vCPUs (AMD EPYC).", "PBEsol points that settle a saddle, and its search for lower states, in the DFT code (65 atoms): 592 s on 16 vCPUs (AMD EPYC).", "RPBE relaxation of a bulk metal in the DFT code (1 atoms): 9 s on 8 vCPUs (AMD EPYC).", "RPBE relaxation of a clean slab, 2 runs (64 atoms): 38 to 529 s each on 16 vCPUs (AMD EPYC).", "RPBE single point of a clean slab, with the search for lower states, in the DFT code (64 atoms): 413 s on 16 vCPUs (AMD EPYC).", "RPBE states of a free atom in the DFT code (1 atoms): 13 s on 8 vCPUs (AMD EPYC).", "RPBE points that settle a minimum, and its search for lower states, in the DFT code (65 atoms): 639 s on 16 vCPUs (AMD EPYC).", "RPBE points that settle a saddle, and its search for lower states, in the DFT code (65 atoms): 702 s on 16 vCPUs (AMD EPYC)."]}